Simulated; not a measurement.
{"formula": "Cs2CdZn2O4", "space_group": "C2/m", "property": "Bader charges", "method": {"name": "r²SCAN, with Bader's analysis of the density", "program": "our DFT code", "known_error": "In our tests on over 100 crystals, our DFT code's and VASP's mean charges of an element differed by 0.01 e in the median, and by about 0.3 e at most, in perchlorates, where our DFT code's match a calculation with all the electrons."}, "notes": ["Sites are numbered by element in the order of the structure's list, and are given only where an element's atoms differ by 0.05 e or more.", "A Bader charge is not an oxidation state: in a salt it's usually smaller, and in an alloy it also counts how the atoms share the space.", "Our own script averages the atoms' charges, and gives any maximum of the density on a bond between two like atoms of a non-metal or metalloid to those atoms.", "The remaining notes are on the crystal's structure and ground state.", "The gap of an oxide of Zn, Cd, In or tetravalent Sn in r²SCAN is often half the real one."], "values": {"mean_charges_e": {"Cs": 0.82, "Cd": 1.17, "Zn": 1.19, "O": -1.3}, "charges_of_unlike_sites_e": {"O1": -1.32, "O2": -1.27}, "mean_basin_volumes_Å3": {"Cs": 30.0, "Cd": 15.7, "Zn": 10.9, "O": 14.9}}, "structure": {"cell": {"a": 14.138, "b": 3.475, "c": 6.662, "beta": 106.36}, "sites": [["Cs", "4i", 0.1293, 0, 0.5308], ["Cd", "2a", 0, 0, 0], ["Zn", "4i", 0.3271, 0, 1.0034], ["O", "4i", 0.2121, 0, 0.1441], ["O", "4i", 0.461, 0, 0.1875]], "relaxed_in": "r²SCAN", "starting_structure": "a calculated one from the Alexandria database"}, "ground_state": {"method": "r²SCAN", "program": "our DFT code", "energy_above_hull_meV_per_atom": 19, "magnetic_order": "none"}, "run_times": {"this_property": ["Our DFT code, r²SCAN single point with Bader charges (9 atoms, 288 k-points): 30 s on 4 vCPUs (Intel Xeon)."]}}